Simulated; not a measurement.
{"series": "CF3C(O)CO*, on the clean faces of conductors", "what_changes": "the face", "about": "These values are gathered from the members' own records, and the series may have further members that aren't given here. A pair of members is compared in the methods that have both. The methods disagree on it if two put it in opposite orders, each by more than any stated margin, and it's otherwise too close to tell if one is within that margin. Signs are counted likewise. A percentage is null where the mean size is within the margin. Agreement between methods doesn't show that they're right.", "quantities": [{"quantity": "the energy of 2 H2O(g) + 3 CH4(g) + 3 HF(g) → CF3C(O)CO* + 9.5 H2(g), in eV", "methods_and_checks": ["Plane-wave PAW DFT. rev-vdW-DF2 made the structures and vibrations, from starts that learned potentials proposed, and r²SCAN+rVV10, optB88-vdW and RPBE are single points on those structures. optB88-vdW is close kin to rev-vdW-DF2, so their agreement shows little, and RPBE has no dispersion, so it binds large fragments too weakly. A star marks what is adsorbed. Each fragment is alone in its cell on a clean face, where a film that grows is crowded and rough. Energies are electronic, with no zero-point energy unless they say so. Against 9 binding energies of H, O and small molecules on Ru, Rh and Ir, derived from measurements, the mean absolute error was 0.33 eV (29% of the mean size) in rev-vdW-DF2, 0.49 (43%) in r²SCAN+rVV10, 0.33 (29%) in optB88-vdW and 0.29 (25%) in RPBE. In rev-vdW-DF2, all of them were too strong. RPBE's error is mostly that of NH₃ and two alkanes, which it binds too weakly or not at all. In rev-vdW-DF2, 7 differences between them of over 0.2 eV (0.61 on average) were 25% off, and 100% had the right sign. So rev-vdW-DF2 missed our pass mark (0.2 eV and 25%, with differences under 50% off and 85% right in sign). Trends between faces are barely tested. No measured case had a halogen, a precursor or a large ligand, or was on Mo or a compound."], "members": [{"member": "Ir(100)", "rev-vdW-DF2": 5.23, "r²SCAN+rVV10": 5.5, "optB88-vdW": 5.04, "RPBE": 7.24}, {"member": "Rh(211)", "rev-vdW-DF2": 5.1, "r²SCAN+rVV10": 5.31, "optB88-vdW": 4.92, "RPBE": 7.17}], "agreement": {"margin": 0.05, "all methods but RPBE": {"on_each_member's_sign": {"agree": 2, "disagree": 0}, "on_each_pair's_order": {"agree": 1, "disagree": 0}}, "all methods": {"on_each_member's_sign": {"agree": 2, "disagree": 0}, "on_each_pair's_order": {"agree": 1, "disagree": 0}}, "r²SCAN+rVV10 against rev-vdW-DF2": {"on_each_member's_sign": {"agree": 2, "disagree": 0}, "on_each_pair's_order": {"agree": 1, "disagree": 0}, "mean_difference": 0.24, "mean_absolute_difference_as_percent_of_the_mean_size": 4.6, "mean_absolute_difference_in_changes_between_members_as_percent_of_their_mean_size": 46.2}, "optB88-vdW against rev-vdW-DF2": {"on_each_member's_sign": {"agree": 2, "disagree": 0}, "on_each_pair's_order": {"agree": 1, "disagree": 0}, "mean_difference": -0.185, "mean_absolute_difference_as_percent_of_the_mean_size": 3.6, "mean_absolute_difference_in_changes_between_members_as_percent_of_their_mean_size": 7.7}, "RPBE against rev-vdW-DF2": {"on_each_member's_sign": {"agree": 2, "disagree": 0}, "on_each_pair's_order": {"agree": 1, "disagree": 0}, "mean_difference": 2.04, "mean_absolute_difference_as_percent_of_the_mean_size": 39.5, "mean_absolute_difference_in_changes_between_members_as_percent_of_their_mean_size": 46.2}}}]}